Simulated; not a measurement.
{"formula": "Y2Ru3Pd", "space_group": "R-3m", "property": "electric field gradients and quadrupole couplings", "method": {"name": "r²SCAN", "program": "our DFT code", "known_error": "In our tests on 74 crystals, 83 quadrupole couplings of various elements lay typically 10% from the measured ones, and within 25% four times in five, though small ones can be far off."}, "notes": ["The gradients are for atoms at rest. Vzz is the tensor's principal value of largest size. A coupling is the size of eQVzz/h, for the isotope's tabulated quadrupole moment Q (Stone, IAEA, INDC(NDS)-0833, 2021).", "The gradient at Pd is what is left of large parts that cancel. In our repeats of gradients over 0.3 × 10²¹ V/m² that passed our other checks, our DFT code's and VASP's sizes differed by over a quarter at 3 of 36 sites of Pd and 12 of 55 of Pt."], "caution": "Some of these results are doubtful; see the notes after them.", "values": {"sites": {"Y": {"Vzz_1e21_V_per_m2": -1.44, "asymmetry": 0.0}, "Ru": {"Vzz_1e21_V_per_m2": 3.93, "asymmetry": 0.37, "isotope": "101Ru", "quadrupole_coupling_size_MHz": 43.7, "highest_NQR_line_MHz": 12.8}, "Pd": {"Vzz_1e21_V_per_m2": -10.6, "asymmetry": 0.0, "Vzz_axis": "along c", "isotope": "105Pd", "quadrupole_coupling_size_MHz": 169, "highest_NQR_line_MHz": 50.6}}}, "structure": {"cell": {"a": 5.218, "c": 13.629}, "sites": [["Y", "6c", 0, 0, 0.3805], ["Ru", "9d", 0.5, 0, 0.5], ["Pd", "3a", 0, 0, 0]], "relaxed_in": "r²SCAN", "starting_structure": "a guess, made by putting other elements into another crystal's structure, and relaxing or resizing it with learned potentials"}, "ground_state": {"method": "r²SCAN", "program": "our DFT code", "energy_above_hull_meV_per_atom": 41, "magnetic_order": "none"}, "notes_on_the_results": {"notes": ["By Löwdin's projections, Pd's d orbitals hold 9.21 electrons, and dxy + dx²−y² − (dxz + dyz)/2 − dz² is +0.10, with z along the axis of Vzz. These counts move charge from anions to cations, so they compare only between sites with like neighbours, and to about 0.03 electron. A positive imbalance makes Vzz more positive, but uneven p orbitals, which aren't counted, often outweigh it.", "At Y and Ru, a coarser mesh of k-points may change the gradient by up to a quarter, or by 0.04 × 10²¹ V/m² where it is small."]}, "run_times": {"this_property": ["Our DFT code, r²SCAN single point with electric field gradients (6 atoms, 16×16×16 k-mesh): 17 s on 16 vCPUs (AMD EPYC).", "Our DFT code, r²SCAN single point with electric field gradients (6 atoms, 12×12×12 k-mesh): 18 s on 4 vCPUs (AMD EPYC).", "Our DFT code, r²SCAN single point (6 atoms, 1,024 k-points): 21 s on 4 vCPUs (AMD EPYC).", "Together these used 7.1 vCPU-minutes."]}}